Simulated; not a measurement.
{"formula": "CaRh4Ga2Si", "space_group": "R-3m", "property": "optical response and colour of a metal", "method": {"name": "r²SCAN", "program": "dft", "known_error": "In our tests on 21 metals, its reflectance near 633 nm missed the measured one by 4 percentage points in the median, but by 19 to 28 in copper, TiN and AuAl₂, and in an earlier test by 38 in VN."}, "notes": ["The spectrum is that of independent particles, without local fields or spin–orbit coupling. The free electrons' damping isn't calculated, but taken as 0.1 eV. The transitions between bands are smeared by 0.1 eV, and their lifetimes, which would smooth peaks and dips, are left out.", "A reflectance is a flat surface's at normal incidence, and the colour is that of its mirror reflection in daylight. They and ε are means over polarisations. The film is free-standing and has that mean ε, and the sunlight is AM1.5G. The sphere is far smaller than the wavelength, and a value for a range is a mean over photon energy.", "The lowest plasmon is taken as the first energy at which ε₁ rises through zero with an ε₂ under 2, or under 5 if that zero is sharp. The strongest peak of energy loss can lie far higher. Over 8 eV ε₁ often grazes zero, so the plasmon can be many eV wide, and another zero could have counted. Its energy hasn't been tested against measurement."], "structure": {"cell": {"a": 4.254, "c": 23.546}, "sites": [["Ca", "3a", 0, 0, 0], ["Rh", "6c", 0, 0, 0.1341], ["Rh", "6c", 0, 0, 0.4023], ["Ga", "6c", 0, 0, 0.2458], ["Si", "3b", 0, 0, 0.5]], "relaxed_in": "r²SCAN", "starting_structure": "a calculated one from the Alexandria database"}, "values": {"unscreened_plasma_energy_of_free_electrons_eV": 4.22, "least_unscreened_plasma_energy_over_polarisations_eV": 3.57, "polarisation_of_plasmon_and_onset": "across c", "lowest_plasmon_eV": 15.98, "interband_onset_eV": null, "reflectance_percent": {"450 nm": 47, "550 nm": 51, "633 nm": 52, "650 nm": 51}, "permittivity_at_633_nm": {"ε1": 1.1, "ε2": 18}, "interband_ε2": {"0.5 eV": 19, "0.75 eV": 37, "1 eV": 31, "1.25 eV": 29, "1.5 eV": 22, "2 eV": 18, "3 eV": 13, "5 eV": 6.3}, "colour_CIELAB": {"L*": 77, "a*": 0, "b*": 3, "C*": 3}, "sunlight_absorbed_by_an_opaque_piece_percent": 45, "daylight_through_a_10_nm_film_percent": 28, "width_of_hyperbolic_range_eV": 0.0, "absorption_of_a_small_sphere_in_water_um2_per_um3": {"400 to 700 nm": 17, "700 to 1350 nm": 6.0}, "mean_interband_ε2_from_800_to_2500_nm": 29}, "ground_state": {"method": "r²SCAN", "program": "dft", "energy_above_hull_meV_per_atom": 105, "magnetic_order": "none"}, "notes_on_the_results": {"notes": ["The free electrons' plasma energy is 4.22 eV (4.5 across c and 3.6 along c). The plasmon is given for light polarised across c, where the crystal conducts best. That polarisation's ε₁ first rises through zero at 0.64 eV, but with an ε₂ of 37 that is too damped to count as a plasmon. The lowest zero that is sharp, or has little loss, is the plasmon at 15.98 eV.", "Up to 8 eV, the mean ε₂ of the transitions between bands has a local peak of 37 at 0.8 eV. For light polarised across c, the ε₂ of the transitions between bands is already over 1 at 0.3 eV, the lowest energy that is looked at, so no onset is given. A clear window, in which it stays under 1 just above the plasmon, is looked for only where the plasmon lies under 5 eV.", "At 633 nm, by axis, ε is −2.0 + 20i across c and 7.2 + 15i along c. Depending on the polarisation, it reflects 56% across c and 44% along c, a contrast of 12 points.", "The absorption of a small sphere of it in water has no strong, clear peak between 0.5 and 5 eV, but rises to 68 μm² per μm³ by 5 eV. The sphere's plasmon needs ε₁ near −3.5 and a small ε₂.", "From 1.08 eV to 2.91 eV, ε₁ is negative for one polarisation and positive for another, and that is the widest of several such stretches. But to count as hyperbolic it has to be larger in size than ε₂ in both, and no such range is 0.05 eV wide. Within that stretch it comes nearest at 2.24 eV, where ε is −3.2 + 16i across c and 5.3 + 16i along c."]}, "run_times": {"this_property": ["r²SCAN single point with independent-particle optics (8 atoms, 500 k-points, 118 bands, k·p interpolation between the k-points): 1.8 min on 4 vCPUs (AMD EPYC)."]}}